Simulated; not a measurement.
{"formula": "HfTi2Nb2", "space_group": "P2_1/m", "property": "electric field gradients and quadrupole couplings", "method": {"name": "r²SCAN", "program": "dft", "known_error": "In our tests on 74 crystals, 83 quadrupole couplings of various elements lay typically 10% from the measured ones, and within 25% four times in five, though small ones can be far off."}, "notes": ["The gradients are for atoms at rest. Vzz is the tensor's principal value of largest size. A coupling is the size of eQVzz/h, for the isotope's tabulated quadrupole moment Q (Stone, IAEA, INDC(NDS)-0833, 2021). A site's number counts its element's sites in the structure's order.", "Spin–orbit coupling is left out, which can move the gradients at and beside Hf. In our tests it moved some heavy elements' by next to nothing, and Bi's in Bi₂Se₃ by over half."], "caution": "Some of these results are doubtful; see the notes after them.", "structure": {"cell": {"a": 5.462, "b": 4.857, "c": 7.181, "beta": 102.9}, "sites": [["Hf", "2e", 0.2223, 0.25, 0.2465], ["Ti", "2e", 0.0881, 0.25, 0.8212], ["Ti", "2e", 0.8026, 0.25, 0.4337], ["Nb", "2e", 0.4952, 0.25, 0.6608], ["Nb", "2e", 0.6485, 0.25, 0.0412]], "relaxed_in": "r²SCAN", "starting_structure": "a calculated one from the Alexandria database"}, "values": {"sites": {"Hf": {"Vzz_1e21_V_per_m2": 3.97, "asymmetry": 0.39, "isotope": "177Hf", "quadrupole_coupling_size_MHz": 323, "highest_NQR_line_MHz": 68.2}, "Ti1": {"Vzz_1e21_V_per_m2": 2.33, "asymmetry": 0.77, "isotope": "49Ti", "quadrupole_coupling_size_MHz": 13.9, "highest_NQR_line_MHz": 2.79}, "Ti2": {"Vzz_1e21_V_per_m2": 2.22, "asymmetry": 0.26, "isotope": "49Ti", "quadrupole_coupling_size_MHz": 13.2, "highest_NQR_line_MHz": 2.82}, "Nb1": {"Vzz_1e21_V_per_m2": 8.32, "asymmetry": 0.58, "Vzz_axis": "towards a neighbouring Ti", "isotope": "93Nb", "quadrupole_coupling_size_MHz": 64.4, "highest_NQR_line_MHz": 10.4}, "Nb2": {"Vzz_1e21_V_per_m2": 6.93, "asymmetry": 0.24, "Vzz_axis": "at 13° to its shortest bond (to Nb)", "isotope": "93Nb", "quadrupole_coupling_size_MHz": 53.7, "highest_NQR_line_MHz": 8.9}}}, "ground_state": {"method": "r²SCAN", "program": "dft", "energy_above_hull_meV_per_atom": 87, "magnetic_order": "none"}, "notes_on_the_results": {"notes": ["By Löwdin's projections, Nb1's d orbitals hold 4.65 electrons, and dxy + dx²−y² − (dxz + dyz)/2 − dz² is −0.11, with z along the axis of Vzz; Nb2's d orbitals hold 4.48 electrons, and dxy + dx²−y² − (dxz + dyz)/2 − dz² is −0.15, with z along the axis of Vzz. These counts move charge from anions to cations, so they compare only between sites with like neighbours, and to about 0.03 electron. A positive imbalance makes Vzz more positive, but uneven p orbitals, which aren't counted, often outweigh it.", "At Hf, Ti1 and Ti2, a coarser mesh of k-points may change the gradient by up to a quarter, or by 0.04 × 10²¹ V/m² where it is small."]}, "run_times": {"this_property": ["r²SCAN single point with electric field gradients, 2 runs (10 atoms): 27 s (1,008 k-points) and 42 s (2,112 k-points) on 16 vCPUs.", "r²SCAN single point (10 atoms, 490 k-points): 18 s on 16 vCPUs (AMD EPYC).", "Together these used 23 vCPU-minutes."]}}